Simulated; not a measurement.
{"formula": "As2O3", "space_group": "P2_1", "property": "electronic permittivity and Born charges", "method": {"name": "HSE06 perturbation theory, with the ions held, on the structure from r²SCAN+rVV10", "program": "dft", "known_error": "In our tests of HSE06 on 19 crystals without moments, the electronic permittivity was typically 2% from the measured one, and at worst 35% too low."}, "notes": ["The indices and the reflectance, at normal incidence, hold well below the gap and above the vibrations, and the polarisability is by Clausius and Mossotti's relation. A single permittivity is a mean over directions, and the single index and the reflectance follow from the mean electronic permittivity. The principal indices are listed lowest first, and the birefringence is their spread.", "Tensors have x along a and y in the plane of a and b, and a Born tensor is that of the atom at its site's listed position, with a row for each direction of the field. An element's sites are numbered in the structure's order.", "The structure's stability wasn't tested in HSE06.", "The remaining notes are on the crystal's structure and ground state.", "The gap in r²SCAN+rVV10 is typically 20 to 30% too narrow, by our tests."], "caution": "The crystal's structure or ground state is in some doubt; see the notes after the results.", "values": {"electronic_permittivity": 3.56, "refractive_index": 1.89, "principal_refractive_indices": [1.778, 1.921, 1.957], "birefringence": 0.178, "reflectance_below_the_gap": 0.094, "electronic_polarisability_Å3_per_formula_unit": 8.77, "electronic_permittivity_tensor": [[3.81, 0, -0.12], [0, 3.69, 0], [-0.12, 0, 3.18]], "born_charges_e": [{"site": "As1", "mean": 2.92, "tensor": [[3.11, 0.11, 0.51], [-0.52, 3.23, 0.57], [0.24, -0.13, 2.43]]}, {"site": "As2", "mean": 2.99, "tensor": [[3.45, -0.63, -0.69], [0.4, 3.35, 0.28], [-0.3, -0.01, 2.18]]}, {"site": "As3", "mean": 2.98, "tensor": [[3.4, 0.51, -0.7], [-0.23, 3.3, -0.41], [-0.3, 0.09, 2.23]]}, {"site": "As4", "mean": 2.93, "tensor": [[3.13, -0.06, 0.53], [-0.61, 3.2, 0.57], [0.23, -0.1, 2.46]]}, {"site": "O1", "mean": -1.9, "tensor": [[-1.27, -0.93, -0.78], [-0.6, -2.62, -1.73], [-0.15, -0.71, -1.81]]}, {"site": "O2", "mean": -1.97, "tensor": [[-2.0, 0.98, -0.79], [1.22, -2.93, 0.89], [-0.29, 0.17, -0.99]]}, {"site": "O3", "mean": -2.02, "tensor": [[-3.24, -0.44, 1.72], [-0.07, -0.97, -0.19], [0.54, -0.08, -1.86]]}, {"site": "O4", "mean": -2.03, "tensor": [[-3.26, -0.64, 1.76], [-0.35, -0.98, 0.05], [0.49, -0.19, -1.85]]}, {"site": "O5", "mean": -1.93, "tensor": [[-1.32, -0.97, -0.76], [-0.65, -2.64, -1.67], [-0.17, -0.69, -1.82]]}, {"site": "O6", "mean": -1.97, "tensor": [[-2.0, -0.97, -0.8], [-1.29, -2.93, -0.91], [-0.28, -0.05, -0.98]]}]}, "measured": ["Measured on As2O3 (arsenolite, Fd-3m): refractive index 1.75 (cubic, isotropic).", "Measured on As2O3 (phase not stated): refractive index 1.755 (at 589 nm, cation coordination 3, mean if anisotropic).", "Measured on As2O3 (phase not stated): refractive index 1.755 (single crystal, at 589 nm).", "Measured on As2O3 (claudetite, P21/c): size of the birefringence 0.14 (greatest minus least index)."], "structure": {"cell": {"a": 8.213, "b": 4.505, "c": 8.839, "beta": 102.72}, "sites": [["As", "2a", 0.0805, -0.0198, 0.1238], ["As", "2a", 0.1321, 0.4247, 0.5623], ["As", "2a", 0.368, 1.116, 0.9393], ["As", "2a", 0.4197, 0.5, 0.376], ["O", "2a", 0.0462, 0.7974, 0.9373], ["O", "2a", 0.0733, 0.8062, 0.5356], ["O", "2a", 0.2182, 0.3738, 0.3923], ["O", "2a", 0.2785, 0.1236, 0.1088], ["O", "2a", 0.4601, 0.6737, 0.5658], ["O", "2a", 0.4296, 0.4973, 0.9553]], "relaxed_in": "r²SCAN+rVV10", "starting_structure": "a calculated one from the Materials Project"}, "ground_state": {"method": "r²SCAN+rVV10", "program": "dft", "energy_above_hull_meV_per_atom": 11, "magnetic_order": "none"}, "notes_on_the_results": {"notes": ["Light that passes straight through the layers has indices of 1.921 and 1.950, which differ by 0.029.", "The remaining notes are on the crystal's structure and ground state.", "The crystal's relaxation moved far from the starting structure.", "The crystal lies 11 meV per atom above another structure of this formula, a measured one (COD 9009693) in space group P2_1/c."]}, "run_times": {"this_property": ["HSE06 single point (20 atoms, 12 k-points): 33 s on 16 vCPUs (Intel Xeon).", "HSE06 DFPT permittivity and Born charges with their ground state (20 atoms, 12 k-points, further k-points of its own for the field's response): 91 s on 16 vCPUs (AMD EPYC).", "Together these used 33 vCPU-minutes."]}}